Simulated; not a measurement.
{"formula": "Cu2HgGeS4", "space_group": "I-42m", "property": "point defect", "of": {"defect": "S vacancy"}, "method": {"name": "HSE06 supercell at one k-point, with the atoms held where r²SCAN left them after a search in PBEsol, and corrected for its size", "program": "VASP 6.6.1, with our DFT code for the band gap and the permittivities, and pydefect 0.10.1 for the correction", "known_error": "Seven anion vacancies' levels were 0.5 eV from measured ones on average."}, "notes": ["Charges from +2 to −2 were calculated, in a supercell of 48 atoms whose images lie 10.2 Å apart. There, at one mean-value k-point, away from Γ, VASP relaxed 13 defect structures with PBEsol, and then, with r²SCAN, the best at each charge that the defect held. A relaxation stops, often at its first step in the second functional, once it is predicted to gain under 4 meV more in the first or 8 meV in the second, and that gain is counted. One that runs out of steps may have up to 50 meV left. The size correction (after Kumagai and Oba) uses a static permittivity of 12.3 to 15.0 by axis, from our DFT code's perturbation theory with r²SCAN. That functional gives this crystal a direct gap of only 0.31 eV, so the permittivity is a rough one, from a coarse k-mesh that avoids the points of high symmetry.", "Only the nearest neighbours are listed, so longer bonds may be left out.", "The remaining notes are on the crystal's structure and ground state.", "The ground state's two gaps alone don't show whether spin–orbit coupling has inverted the bands.", "r²SCAN puts Cu's and Ag's filled d levels too high, so such a compound's gap is typically 0.6 to 1.1 eV too narrow, and can close."], "structure": {"cell": {"a": 5.507, "c": 10.492}, "sites": [["Cu", "4d", 0, 0.5, 0.25], ["Hg", "2a", 0, 0, 0], ["Ge", "2b", 0, 0, 0.5], ["S", "8i", 0.2251, 0.2251, 0.365]], "relaxed_in": "r²SCAN", "starting_structure": "a measured one from the Crystallography Open Database"}, "values": {"host_band_gap_eV": 1.08, "stable_charges": [0], "transition_levels": []}, "ground_state": {"method": "r²SCAN", "program": "our DFT code", "energy_above_hull_meV_per_atom": 0, "magnetic_order": "none"}, "notes_on_the_results": {"notes": ["VASP then ran HSE06 on three of the defect's structures and on the perfect cell, with the atoms held. Those are the states that were stable in r²SCAN or might become so, and the hybrid hasn't tested any other charge. The valence-band top is the perfect cell's highest level, moved by r²SCAN's step from its k-point to the true top, and the gap of 1.1 eV is HSE06's by our DFT code. These values leave out spin–orbit coupling, which narrows the ground state's gap by 0.03 eV.", "The defect is neutral at every Fermi level, with no level found in the gap. No positive state was found to be stable in the gap. No negative state was found to be stable in the gap (though the crossing (0/−1) lies only 0.02 eV inside the conduction band).", "Counting from the valence-band top, the study from r²SCAN's energies, in the same gap, has no level in the gap.", "At a charge of 0, one Hg atom nearby moves 1.0 Å towards the site, and then has 1 Ge at 2.72 Å and 3 S at 2.81 to 3.02 Å."]}, "run_times": {"this_property": ["Our DFT code, HSE06 single point with band energies (8 atoms, 5×5×5 k-mesh, bands at 2 k-points): 45 s on 16 vCPUs (AMD EPYC).", "Our DFT code, r²SCAN single point with band energies (8 atoms, 147 k-points, bands at 4 k-points): 6 s on 4 vCPUs (AMD EPYC).", "Our DFT code, r²SCAN DFPT permittivity and Born charges with their ground state (8 atoms, 75 k-points): 5.3 min on 4 vCPUs (AMD EPYC).", "Our DFT code, r²SCAN DFPT Γ-point phonons with their ground state (8 atoms, 75 k-points): 6.4 min on 16 vCPUs (AMD EPYC).", "pydefect, finite-size charge corrections, 14 runs: 2 to 3 s each on 4 vCPUs (Intel Xeon), summing to 29 s.", "Its runs, timed or not, include those on the perfect crystal, and the semilocal search for the defect's structures."]}}